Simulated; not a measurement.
{"formula": "KLiZnO2", "space_group": "C2/m", "property": "Bader charges", "method": {"name": "r²SCAN, with Bader's analysis of the density", "program": "our DFT code", "known_error": "In our tests on over 100 crystals, our DFT code's and VASP's mean charges of an element differed by 0.01 e in the median, and by about 0.3 e at most, in perchlorates, where our DFT code's match a calculation with all the electrons."}, "notes": ["Sites are numbered by element in the order of the structure's list, and are given only where an element's atoms differ by 0.05 e or more.", "A Bader charge is not an oxidation state: in a salt it's usually smaller, and in an alloy it also counts how the atoms share the space.", "Our own script averages the atoms' charges, and gives any maximum of the density on a bond between two like atoms of a non-metal or metalloid to those atoms.", "The remaining notes are on the crystal's structure and ground state.", "The gap in r²SCAN is typically 20 to 30% too narrow, by our tests."], "values": {"mean_charges_e": {"K": 0.81, "Li": 0.88, "Zn": 1.16, "O": -1.43}, "charges_of_unlike_sites_e": {"O1": -1.47, "O2": -1.38}, "mean_basin_volumes_Å3": {"K": 17.9, "Li": 2.8, "Zn": 11.1, "O": 15.8}}, "structure": {"cell": {"a": 10.758, "b": 3.331, "c": 8.196, "beta": 120.06}, "sites": [["K", "4i", 0.163, 0, 0.1305], ["Li", "4i", 0.3411, 0, 0.555], ["Zn", "4i", 0.0441, 0, 0.6827], ["O", "4i", 0.1617, 0, 0.5616], ["O", "4i", 0.4626, 0, 0.1946]], "relaxed_in": "r²SCAN", "starting_structure": "a calculated one from the Materials Project"}, "ground_state": {"method": "r²SCAN", "program": "our DFT code", "energy_above_hull_meV_per_atom": 0, "magnetic_order": "none"}, "run_times": {"this_property": ["Our DFT code, r²SCAN single point with Bader charges (10 atoms, 300 k-points): 15 s on 4 vCPUs (AMD EPYC)."]}}